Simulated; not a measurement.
{"film": "amorphous Sn–Zn oxide (Sn:Zn = 1:1)", "defect": "an oxygen vacancy", "series": "Oxygen vacancies in amorphous Sn–Zn oxide (Sn:Zn = 1:1), from site to site", "method": "Plane-wave PAW DFT in our DFT code, at the one k-point (¼, ¼, ¼) and at the film's own fixed lattice. r²SCAN found the structures, with the middle of a smooth cutoff at 330 eV in the searches and then at 540 eV. HSE06, DD-PBE0 and HISS are single points at those structures, at 510 eV. DD-PBE0 has 1/ε∞ = 0.263 of exact exchange, by the film's calculated ε∞, and HISS is a double range-separated hybrid. An even number of electrons was relaxed without spin, and then tested for a lower magnetic state in r²SCAN, but in the hybrids only at saddles with a narrow gap. \"HSE06, relaxed\" is no single point, but has each structure converged again in HSE06. At each charge DFT relaxed starting structures about the site, and for a full shell that stayed there a learned potential proposed more. The lowest form at the site was taken, which needn't be the lowest in the cell. Where hops were searched, it then settled, step by step, into any lower minimum that it reaches with its electrons kept, either over less than 0.2 eV or, if that minimum is no hop away, by a way no higher than its lowest hop. Values are for the settled form unless they say otherwise. A vacancy lies at that O site of the perfect film which is left over when all O are matched to those by the least movement, so it can move while trapped electrons stay on some of the same metals. An ionised one often settles at another site, and its main level then includes that move. Annealing, which wasn't done, would let an ionised one find lower sites and the glass close up further about it, and so raise its levels. Where no other start held two electrons, some moved metals or an O by 1 to 3 Å to make room for them, and how fast such a form arises is unknown. A formation energy has the Fermi level at the conduction edge, counts O from ½O₂ and H from ½H₂ at rest, and has Kumagai and Oba's correction for a charge's images. A level (q/q′) is the Fermi level at which those charges tie. Levels are counted from the same method's conduction edge in the perfect cell, with its atoms at rest, so a negative one is in the gap and a positive one in the band. That edge is at Γ, from a 2×2×2 mesh. Electrons that spread over more than a quarter of the atoms are the band's, and give no value. Atoms' shares and charges, lengths and harmonic wavenumbers are r²SCAN's. A free energy adds the ideal gas and three modes for each atom that comes or goes, and no other change in the film's vibrations or edges. To see whether the glass itself had relaxed, each full shell's form was undone, with any missing O put back in the best of up to 25 holes. A form one hop away wasn't, and may include such a gain. It's the end of one of the lowest few hops, and others may end lower. A metal counts as bonded to O and to H within 2.6 and 2.35 Å for Sn and 2.5 and 2.25 Å for Zn. A bond to O is broken or made if it passes that by 0.15 Å on both sides. Coordinates are in Å from the O, the vacant site, the H or the middle of two H.", "film's_making": "The film is modelled by 6 cubic and periodic cells of 155 atoms, with no surface and no hydrogen of their own. They're fully oxidised (Sn at +4, Zn at +2), so no cation dopes them, and they have no carriers. A learned potential cooled each from a melt, at 30 K/ps from 1,900 to 700 K, at no pressure. Its cations began mixed at random, and cells so small can't show whether they would separate. r²SCAN relaxed the cells to zero pressure, though a cube keeps a shear stress, mostly of 1 to 2 GPa, and aged them: it put a vacancy (neutral, and +2) or a proton at each O, or a hydride beside each metal atom, relaxed, undid that and relaxed again, and kept forms that were over 0.04 eV lower with no O–O or metal–metal bond. A wider search can still find lower ones. A sputtered or ALD film isn't made so, and its structure may differ.", "known_errors": "A random sample of defects was repeated, across some tens of amorphous oxides of In or Sn with various other cations. At the same structures, 34 r²SCAN levels differed in VASP by 0.03 eV, and 70 formation energies by 0.05 (root mean squares; 2 and 4% of the gap). From each method's conduction edge, 136 levels lay on average 0.53 eV higher in r²SCAN than in the RPA with G₀W₀'s edge, and 0.38 higher in HSE06 (20 and 14% of G₀W₀'s gap). DD-PBE0's and HISS's differed from the RPA's by 2 and 4% of it (root mean squares), though their gaps are 19 and 23% wider. None of those was a one-electron level, or that of a hydroxyl's own search. The following tests are of the same methods in amorphous In–Ga–Zn oxides, and not in this film. At 34 sites r²SCAN's search was repeated with twice the effort and another seed. Of their 60 forms, 49 kept their energy within 0.05 eV. Seven came out lower, by up to 0.4 eV (about 30% of r²SCAN's gap), and four higher, by up to 0.75. Forms in five compositions were relaxed again in cells eight times as large, in r²SCAN at the lower cutoff and with no new search. Some bare vacancies then gave their electrons to the band, and fell by 0.4 to 1.5 eV (30% of r²SCAN's gap or more), so the small cell can hold forms that a film wouldn't. They were all three neutral ones whose filled level lay within 0.3 eV of the conduction edge, three of 13 from there to 0.7, and seven of nine at +1 within 0.6, but none of 13 deeper forms. With electrons kept at the defect, 39 levels moved by 0.05 eV (root mean square; 4% of that gap), and 81 formation energies by 0.06, but 20 others, in which more than five atoms move over 0.5 Å, by 0.18 (15%). Where the ionised vacancy barely stays at its site, how far it settles depends on the search. ", "lab_check": "Nothing that this method gives for defects in this film has been checked against measurements. Against six measured amorphous oxides with Sn or Mg, HSE06's gaps were on average 31% too narrow, and HISS's and DD-PBE0's 12 and 15% off (root mean squares). What follows is of the same method in oxides of In, Ga and Zn alone. We found no measured thermodynamic level or formation energy of this defect in an amorphous film, so those and their trends with composition are unchecked. In crystalline ZnO, each method makes the vacancy deep, with no stable +1 charge, as is observed. Its filled level's depth there was 32% (1.0 eV) less than its absorption peak's energy in HSE06, which misses our bar of 0.8 eV, and 9 to 11% less in DD-PBE0 and HISS. With no bar set, 53 neutral vacancies' filled levels in amorphous InGaZnO₄ were compared with the mean optical depths of states in two sorts of transistor, which were put down to vacancies only by comparison with DFT. On average HSE06's were 17 and 31% too shallow, DD-PBE0's 36 and 13% too deep, and HISS's within 15%. HSE06's gap of amorphous InGaZnO₄ is 21% under measured ones, and DD-PBE0's and HISS's are 8 to 9% over.", "cell": {"atoms": "Sn31 Zn31 O93", "side_Å": 12.42, "film's_density_g/cm³": 6.2}, "site": "cell 4, site 140 (Sn2Zn), an O that was chosen at random, apart from its cell's others", "that_O_in_the_perfect_film": {"its_metals_(and_how_many_O_each_has)": "Sn at 1.94 Å (5 O), Sn at 2.08 Å (6 O), Zn at 2.18 Å (5 O)", "Bader_charge_e": -1.28, "electron's_potential_energy_over_the_mean_at_O_eV": 0.14, "atoms_within_3.5_Å_xyz": "O 0.00 0.00 0.00; Sn -0.69 -0.77 -1.65; Sn -0.70 1.10 1.63; Zn 1.88 1.09 -0.18; O 1.39 1.09 1.73; O -1.79 2.21 0.18; O 0.48 -2.51 -1.44; O -1.75 0.79 -2.32; O 1.20 2.24 -1.84; O 2.14 -2.19 0.73; Sn 1.73 -0.77 2.52; O -0.20 -0.43 3.13; O 2.68 -0.12 -1.68; O -3.08 -0.73 -0.38; O -2.37 0.15 2.13; O 0.50 -0.32 -3.21; O -1.33 -2.65 1.69"}, "cell's_gap_eV": {"r²SCAN": 1.23, "HSE06": 2.33, "DD-PBE0": 3.16, "HISS": 3.25, "HSE06, relaxed": 2.43}, "calculated_static_permittivity_in_the_correction": 13.5, "charges": [{"charge": "+2", "starting_structures": "28, of which 3 went to another place or bonding", "film's_change": {"furthest_move": "O by 1.57 Å", "move_over_0.5_Å": "3 O and 1 Zn", "bonds_broken": "1 Sn–O and 3 Zn–O", "bonds_made": "1 Sn–O and 2 Zn–O"}, "atoms_within_3.5_Å_xyz": "O 1.01 0.59 1.10; O -1.62 -0.27 -0.09; Sn -0.66 -0.73 -1.79; Sn -0.92 1.02 1.61; Zn 2.24 1.15 -0.23; O 0.45 -2.41 -1.42; O -1.75 2.34 0.23; O -1.48 1.00 -2.38; Sn 1.66 -0.83 2.45; O -0.29 -0.43 3.06; O 2.07 -2.21 0.75; O 1.32 2.22 -1.80; O 2.70 -0.15 -1.68; Sn -2.93 1.15 -1.03; O 0.59 -0.32 -3.26; O -2.58 0.18 2.30", "formation_energy_eV": {"r²SCAN": 2.59, "HSE06": 2.67, "DD-PBE0": 3.4, "HISS": 3.56, "HSE06, relaxed": 2.78}, "of_which_the_images'_correction_in_r²SCAN_eV": 0.38, "a_lower_form_one_hop_away": {"hop": "the vacancy moves", "barrier_in_r²SCAN_eV": 0.37, "formation_energy_eV": {"r²SCAN": 2.14, "HSE06": 2.32, "DD-PBE0": 3.07, "HISS": 3.45, "HSE06, relaxed": 2.42}}}, {"charge": "+1", "starting_structures": "3, of which 1 gave electrons to the conduction band", "trapped_electrons": {"of_the_highest_filled_level": "Sn with 4 O has 35% (and gains 0.59 e)"}, "film's_change": {"furthest_move": "O by 1.01 Å", "move_over_0.5_Å": "1 O and 2 Zn", "bonds_broken": "1 Zn–O", "bonds_made": "2 Sn–O and 1 Zn–O"}, "trapped_electrons'_Kohn–Sham_level_eV": {"r²SCAN": -0.93, "HSE06": -1.58, "DD-PBE0": -2.36, "HISS": -2.29, "HSE06, relaxed": -1.58}, "formation_energy_eV": {"r²SCAN": 2.65, "HSE06": 2.74, "DD-PBE0": 3.14, "HISS": 3.56, "HSE06, relaxed": 2.79}, "of_which_the_images'_correction_in_r²SCAN_eV": 0.12}, {"charge": "0", "starting_structures": "37, of which 9 gave electrons to the conduction band", "trapped_electrons": {"of_the_highest_filled_level": "Sn with 4 O has 34% (and gains 1.00 e)"}, "film's_change": {"furthest_move": "Zn by 0.84 Å", "move_over_0.5_Å": "2 Zn and 1 O", "bonds_broken": "2 Zn–O", "bonds_made": "1 Sn–O and 2 Zn–O"}, "atoms_within_3.5_Å_xyz": "Sn -0.60 -0.64 -1.40; O 1.07 0.69 1.22; Sn -0.84 1.15 1.69; Zn 2.39 1.03 -0.18; O -1.84 2.11 0.15; O 0.56 -2.69 -1.25; O 1.32 2.14 -1.78; O -1.90 0.75 -2.34; Sn 1.65 -0.82 2.50; O 2.23 -2.17 0.74; O -0.26 -0.35 3.17; O 0.52 -0.36 -3.14; O -2.46 0.11 2.09; O 2.78 -0.21 -1.68; O -1.33 -2.57 1.63; Zn 0.46 -3.25 1.08; O -3.37 -0.75 -0.36", "trapped_electrons'_Kohn–Sham_level_eV": {"r²SCAN": -0.58, "HSE06": -1.16, "DD-PBE0": -1.91, "HISS": -1.7, "HSE06, relaxed": -1.24}, "formation_energy_eV": {"r²SCAN": 2.38, "HSE06": 2.23, "DD-PBE0": 2.26, "HISS": 2.7, "HSE06, relaxed": 2.23}}], "level_(+2/0)_from_the_conduction_edge_eV": {"r²SCAN": -0.11, "HSE06": -0.22, "DD-PBE0": -0.57, "HISS": -0.43, "HSE06, relaxed": -0.28}, "that_level_with_the_lower_forms_one_hop_away_eV": {"r²SCAN": 0.12, "HSE06": -0.04, "DD-PBE0": -0.4, "HISS": -0.37, "HSE06, relaxed": -0.09}, "stable_charge_at_the_conduction_edge,_before_any_hop": {"r²SCAN": "0", "HSE06": "0", "DD-PBE0": "0", "HISS": "0", "HSE06, relaxed": "0"}, "those_methods_agree_on_it": true, "levels_with_every_charge_at_the_chosen_site_eV": {"(+2/+1)": {"r²SCAN": 0.06, "HSE06": 0.08, "DD-PBE0": -0.26, "HISS": 0.0, "HSE06, relaxed": 0.01}, "(+1/0)": {"r²SCAN": -0.27, "HSE06": -0.52, "DD-PBE0": -0.88, "HISS": -0.86, "HSE06, relaxed": -0.56}}, "correlation_energy_U_there,_the_second_electron's_level_less_the_first's_eV": {"r²SCAN": -0.33, "HSE06": -0.59, "DD-PBE0": -0.62, "HISS": -0.86, "HSE06, relaxed": -0.57}, "notes": ["In r²SCAN, the other charge is the stable one after that hop."], "note_on_the_runs": "A run of rough relaxations has up to four, with the time of all and the steps of the longest.", "run_times": ["rough r²SCAN relaxations of a search, in our DFT code, 31 runs (154 to 155 atoms): 82 to 2,078 s each on 4 vCPUs (AMD EPYC, Intel Xeon).", "relaxations with a learned potential, and not DFT, 2 runs (154 atoms): 7 to 10 s each on one shared H100.", "r²SCAN relaxation and single point, in our DFT code, 4 runs (154 to 155 atoms): 224 to 573 s each on 8 vCPUs (AMD EPYC, Intel Xeon).", "single points in HSE06, DD-PBE0, HISS, with the search for lower states, in our DFT code, 4 runs (154 to 155 atoms): 38 to 126 s each on one H100.", "HSE06 relaxation and single point, in our DFT code, 4 runs (154 to 155 atoms): 19 to 53 s each on one H100.", "the molecule O₂ in each method, in our DFT code (2 atoms): 215 s on 8 vCPUs (AMD EPYC).", "r²SCAN force constants by finite differences, in our DFT code (155 atoms): 238 s on 8 vCPUs (Intel Xeon).", "single points in r²SCAN, HSE06, DD-PBE0, HISS, with the search for lower states, in our DFT code (155 atoms): 147 s on one H100.", "single points in HSE06, with the search for lower states, in our DFT code (155 atoms): 39 s on one H100."]}